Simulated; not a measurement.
{"material": "amorphous Tb₂O₃ on 4H-SiC", "family": "amorphous insulators on GaN and silicon carbide", "design": {"channel": "4H-SiC", "host": "Tb", "guest": null, "share": 0.1, "nitrogen": 0}, "what": "one periodic stack of amorphous Tb₂O₃ and 4H-SiC(0001), with two interfaces", "formula": "Tb36C120H24O66Si120", "method": "Quenched from the melt with the learned potential PET-MAD, and partly relaxed in r²SCAN (our DFT code) with the channel's inner planes held. The barriers use this stack's line-up, HSE06 edges for the channel, and dielectric-dependent PBE0 edges for the vibrating glass. The channel is two mirrored halves, whose backs are capped with hydrogen and face each other across a gap.", "check_against_measurements": {"summary": "Barriers for holes were compared with 18 photoemission values from three groups, mostly of simple oxides on GaN. A change of insulator within one group's values was 0.63 eV off, against 1.03 eV for predicting no change, but among the metal oxides alone it was hardly better than predicting no change. Barriers for electrons failed the same check (1.6 eV off, no better than no change), and oxynitrides, the interface's own dipole and the other properties are unchecked.", "properties": {"barrier for holes": {"bar": "missed, with an error in a change of 0.63 eV, where 0.5 was allowed and predicting no change gives 1.03", "least_change_taken_as_resolved": "0.65 eV"}}, "failed": {"barrier for electrons": "an error in a change of 1.63 eV, against a bar of 0.50 and 1.60 for predicting no change"}}, "known_limit": "Against 12 measured cases on GaN and SiC, ten of this method's conduction edges were within about 0.8 eV, as often high as low. MgO's was about 3 eV too low, and that of an oxide of Al and Ti 1.5 eV too high. So a change in the barrier for electrons between insulators was no better than predicting none. Where our DFT code holds a lanthanide's 4f shell in the core, it uses pslibrary's PAW files with an added f projector. That projector was set by agreement with VASP, so a repeat in VASP isn't wholly independent.", "caveats": ["The learned potential treated Tb as Y. DFT has Tb with its 4f shell in the core, so the edges leave out any 4f levels.", "By our own rule, a cell is partly crystallised if its cations' strongest Bragg peak is over half a perfect crystal's. Glassy ones have 0.15 to 0.4 of it, and some lie between.", "The hybrid's gaps of these glasses can miss those of real films by about 2 eV either way. Silica's is 9.9 eV against a measured 8.9 (Afanas'ev and Stesmans, 2000), and MgO's barriers on GaN are 2.3 eV for holes and 0.1 for electrons, against a measured 1.2 and 2.8 (Supardan and colleagues, 2019)."], "caution": "Some of these results are doubtful; see the notes after them.", "quench_ps": 13.8, "partly_crystallised": false, "strongest_bragg_peak_of_the_cations": 0.323, "barriers_ev": {"electrons": 0.07, "holes": 1.953}, "r2scan_gap_at_one_k_point_ev": 1.783, "largest_force_left_ev_angstrom": 0.183, "structure_from_learned_potential": {"lattice_angstrom": [[9.228, 5.328, 0.0], [-9.228, 5.328, 0.0], [0.0, 0.0, 48.033]], "sites_fractional": [["Si", 0.0027, 0.5027, 0.5724], ["Si", 0.1699, 0.8337, 0.5695], ["Si", 0.0034, 0.0057, 0.57], ["Si", 0.1697, 0.337, 0.5716], ["Si", 0.3363, 0.6695, 0.5714], ["Si", 0.3335, 0.1631, 0.5695], ["Si", 0.5035, 0.5016, 0.5724], ["Si", 0.6688, 0.8367, 0.5732], ["Si", 0.5067, 0.0078, 0.5704], ["Si", 0.6708, 0.3395, 0.5688], ["Si", 0.8416, 0.6739, 0.5709], ["Si", 0.8351, 0.173, 0.5716], ["C", 0.1691, 0.6666, 0.5577], ["C", 0.3369, 0.9991, 0.5567], ["C", 0.1692, 0.1709, 0.5573], ["C", 0.3379, 0.5034, 0.5586], ["C", 0.5034, 0.8369, 0.5587], ["C", 0.5006, 0.3355, 0.5577], ["C", 0.6699, 0.6698, 0.5592], ["C", 0.8336, 0.0032, 0.5586], ["C", 0.6706, 0.172, 0.5569], ["C", 0.839, 0.5063, 0.5574], ["C", 0.0049, 0.8388, 0.5572], ["C", 0.0027, 0.3364, 0.5583], ["Si", 0.167, 0.6661, 0.5183], ["Si", 0.334, 0.9995, 0.5178], ["Si", 0.1668, 0.1676, 0.5181], ["Si", 0.3342, 0.5005, 0.5187], ["Si", 0.5006, 0.8337, 0.5187], ["Si", 0.4998, 0.3341, 0.5182], ["Si", 0.6669, 0.6672, 0.5189], ["Si", 0.8328, 0.0004, 0.5187], ["Si", 0.6674, 0.1673, 0.5179], ["Si", 0.8348, 0.5014, 0.5182], ["Si", 0.0006, 0.8341, 0.518], ["Si", 0.0004, 0.3338, 0.5187], ["C", 0.1667, 0.5, 0.5051], ["C", 0.3333, 0.8333, 0.5051], ["C", 0.1667, 1.0, 0.5051], ["C", 0.3333, 0.3333, 0.5051], ["C", 0.5, 0.6667, 0.5051], ["C", 0.5, 0.1667, 0.5051], ["C", 0.6667, 0.5, 0.5051], ["C", 0.8333, 0.8333, 0.5051], ["C", 0.6667, 1.0, 0.5051], ["C", 0.8333, 0.3333, 0.5051], ["C", 0.0, 0.6667, 0.5051], ["C", 0.0, 0.1667, 0.5051], ["Si", 0.1667, 0.5, 0.4657], ["Si", 0.3333, 0.8333, 0.4657], ["Si", 0.1667, 1.0, 0.4657], ["Si", 0.3333, 0.3333, 0.4657], ["Si", 0.5, 0.6667, 0.4657], ["Si", 0.5, 0.1667, 0.4657], ["Si", 0.6667, 0.5, 0.4657], ["Si", 0.8333, 0.8333, 0.4657], ["Si", 0.6667, 1.0, 0.4657], ["Si", 0.8333, 0.3333, 0.4657], ["Si", 0.0, 0.6667, 0.4657], ["Si", 0.0, 0.1667, 0.4657], ["C", 0.1667, 0.6667, 0.4526], ["C", 0.3333, 0.0, 0.4526], ["C", 0.1667, 0.1667, 0.4526], ["C", 0.3333, 0.5, 0.4526], ["C", 0.5, 0.8333, 0.4526], ["C", 0.5, 0.3333, 0.4526], ["C", 0.6667, 0.6667, 0.4526], ["C", 0.8333, 0.0, 0.4526], ["C", 0.6667, 0.1667, 0.4526], ["C", 0.8333, 0.5, 0.4526], ["C", 0.0, 0.8333, 0.4526], ["C", 0.0, 0.3333, 0.4526], ["Si", 0.1667, 0.6667, 0.4133], ["Si", 0.3333, 0.0, 0.4133], ["Si", 0.1667, 0.1667, 0.4133], ["Si", 0.3333, 0.5, 0.4133], ["Si", 0.5, 0.8333, 0.4133], ["Si", 0.5, 0.3333, 0.4133], ["Si", 0.6667, 0.6667, 0.4133], ["Si", 0.8333, 0.0, 0.4133], ["Si", 0.6667, 0.1667, 0.4133], ["Si", 0.8333, 0.5, 0.4133], ["Si", 0.0, 0.8333, 0.4133], ["Si", 0.0, 0.3333, 0.4133], ["C", 1.0, 0.5, 0.4003], ["C", 0.1667, 0.8333, 0.4003], ["C", 0.0, 0.0, 0.4003], ["C", 0.1667, 0.3333, 0.4003], ["C", 0.3333, 0.6667, 0.4003], ["C", 0.3333, 0.1667, 0.4003], ["C", 0.5, 0.5, 0.4003], ["C", 0.6667, 0.8333, 0.4003], ["C", 0.5, 1.0, 0.4003], ["C", 0.6667, 0.3333, 0.4003], ["C", 0.8333, 0.6667, 0.4003], ["C", 0.8333, 0.1667, 0.4003], ["Si", 1.0, 0.5, 0.3609], ["Si", 0.1667, 0.8333, 0.3609], ["Si", 0.0, 0.0, 0.3609], ["Si", 0.1667, 0.3333, 0.3609], ["Si", 0.3333, 0.6667, 0.3609], ["Si", 0.3333, 0.1667, 0.3609], ["Si", 0.5, 0.5, 0.3609], ["Si", 0.6667, 0.8333, 0.3609], ["Si", 0.5, 1.0, 0.3609], ["Si", 0.6667, 0.3333, 0.3609], ["Si", 0.8333, 0.6667, 0.3609], ["Si", 0.8333, 0.1667, 0.3609], ["C", 0.1667, 0.6667, 0.3477], ["C", 0.3333, 0.0, 0.3477], ["C", 0.1667, 0.1667, 0.3477], ["C", 0.3333, 0.5, 0.3477], ["C", 0.5, 0.8333, 0.3477], ["C", 0.5, 0.3333, 0.3477], ["C", 0.6667, 0.6667, 0.3477], ["C", 0.8333, 0.0, 0.3477], ["C", 0.6667, 0.1667, 0.3477], ["C", 0.8333, 0.5, 0.3477], ["C", 0.0, 0.8333, 0.3477], ["C", 0.0, 0.3333, 0.3477], ["H", 0.1667, 0.6667, 0.3254], ["H", 0.3333, 0.0, 0.3254], ["H", 0.1667, 0.1667, 0.3254], ["H", 0.3333, 0.5, 0.3254], ["H", 0.5, 0.8333, 0.3254], ["H", 0.5, 0.3333, 0.3254], ["H", 0.6667, 0.6667, 0.3254], ["H", 0.8333, 0.0, 0.3254], ["H", 0.6667, 0.1667, 0.3254], ["H", 0.8333, 0.5, 0.3254], ["H", 0.0, 0.8333, 0.3254], ["H", 0.0, 0.3333, 0.3254], ["Si", 0.0009, 0.5022, 0.9995], ["Si", 0.1695, 0.834, 0.9981], ["Si", 0.9984, 0.9967, 0.9985], ["Si", 0.1587, 0.3288, 0.9989], ["Si", 0.3299, 0.662, 0.9985], ["Si", 0.3259, 0.165, 0.0009], ["Si", 0.4954, 0.4981, 0.9999], ["Si", 0.6645, 0.833, 0.0076], ["Si", 0.4976, 0.0017, 0.9994], ["Si", 0.664, 0.335, 0.9999], ["Si", 0.8315, 0.6646, 0.0001], ["Si", 0.8306, 0.1706, 0.9991], ["C", 0.1684, 0.668, 0.0125], ["C", 0.3321, 0.9994, 0.0133], ["C", 0.1588, 0.1636, 0.0133], ["C", 0.3292, 0.497, 0.0126], ["C", 0.4966, 0.8324, 0.0125], ["C", 0.4976, 0.334, 0.0132], ["C", 0.6644, 0.6653, 0.0133], ["C", 0.8323, 0.0015, 0.0123], ["C", 0.664, 0.1672, 0.0127], ["C", 0.8315, 0.4998, 0.0131], ["C", 0.9994, 0.8317, 0.0122], ["C", 0.9963, 0.333, 0.0131], ["Si", 0.1669, 0.6668, 0.0519], ["Si", 0.3329, 0.9998, 0.0522], ["Si", 0.1651, 0.166, 0.0522], ["Si", 0.3316, 0.4987, 0.052], ["Si", 0.4983, 0.8331, 0.0529], ["Si", 0.4994, 0.3333, 0.0524], ["Si", 0.6663, 0.6656, 0.0533], ["Si", 0.8345, 0.0015, 0.0528], ["Si", 0.6662, 0.1675, 0.0521], ["Si", 0.8335, 0.4999, 0.0523], ["Si", 0.001, 0.8333, 0.0518], ["Si", 0.9995, 0.3336, 0.0521], ["C", 0.1667, 0.5, 0.0654], ["C", 0.3333, 0.8333, 0.0654], ["C", 0.1667, 1.0, 0.0654], ["C", 0.3333, 0.3333, 0.0654], ["C", 0.5, 0.6667, 0.0654], ["C", 0.5, 0.1667, 0.0654], ["C", 0.6667, 0.5, 0.0654], ["C", 0.8333, 0.8333, 0.0654], ["C", 0.6667, 1.0, 0.0654], ["C", 0.8333, 0.3333, 0.0654], ["C", 0.0, 0.6667, 0.0654], ["C", 0.0, 0.1667, 0.0654], ["Si", 0.1667, 0.5, 0.1048], ["Si", 0.3333, 0.8333, 0.1048], ["Si", 0.1667, 1.0, 0.1048], ["Si", 0.3333, 0.3333, 0.1048], ["Si", 0.5, 0.6667, 0.1048], ["Si", 0.5, 0.1667, 0.1048], ["Si", 0.6667, 0.5, 0.1048], ["Si", 0.8333, 0.8333, 0.1048], ["Si", 0.6667, 1.0, 0.1048], ["Si", 0.8333, 0.3333, 0.1048], ["Si", 0.0, 0.6667, 0.1048], ["Si", 0.0, 0.1667, 0.1048], ["C", 0.1667, 0.6667, 0.118], ["C", 0.3333, 0.0, 0.118], ["C", 0.1667, 0.1667, 0.118], ["C", 0.3333, 0.5, 0.118], ["C", 0.5, 0.8333, 0.118], ["C", 0.5, 0.3333, 0.118], ["C", 0.6667, 0.6667, 0.118], ["C", 0.8333, 0.0, 0.118], ["C", 0.6667, 0.1667, 0.118], ["C", 0.8333, 0.5, 0.118], ["C", 0.0, 0.8333, 0.118], ["C", 0.0, 0.3333, 0.118], ["Si", 0.1667, 0.6667, 0.1573], ["Si", 0.3333, 0.0, 0.1573], ["Si", 0.1667, 0.1667, 0.1573], ["Si", 0.3333, 0.5, 0.1573], ["Si", 0.5, 0.8333, 0.1573], ["Si", 0.5, 0.3333, 0.1573], ["Si", 0.6667, 0.6667, 0.1573], ["Si", 0.8333, 0.0, 0.1573], ["Si", 0.6667, 0.1667, 0.1573], ["Si", 0.8333, 0.5, 0.1573], ["Si", 0.0, 0.8333, 0.1573], ["Si", 0.0, 0.3333, 0.1573], ["C", 1.0, 0.5, 0.1703], ["C", 0.1667, 0.8333, 0.1703], ["C", 0.0, 0.0, 0.1703], ["C", 0.1667, 0.3333, 0.1703], ["C", 0.3333, 0.6667, 0.1703], ["C", 0.3333, 0.1667, 0.1703], ["C", 0.5, 0.5, 0.1703], ["C", 0.6667, 0.8333, 0.1703], ["C", 0.5, 1.0, 0.1703], ["C", 0.6667, 0.3333, 0.1703], ["C", 0.8333, 0.6667, 0.1703], ["C", 0.8333, 0.1667, 0.1703], ["Si", 1.0, 0.5, 0.2097], ["Si", 0.1667, 0.8333, 0.2097], ["Si", 0.0, 0.0, 0.2097], ["Si", 0.1667, 0.3333, 0.2097], ["Si", 0.3333, 0.6667, 0.2097], ["Si", 0.3333, 0.1667, 0.2097], ["Si", 0.5, 0.5, 0.2097], ["Si", 0.6667, 0.8333, 0.2097], ["Si", 0.5, 1.0, 0.2097], ["Si", 0.6667, 0.3333, 0.2097], ["Si", 0.8333, 0.6667, 0.2097], ["Si", 0.8333, 0.1667, 0.2097], ["C", 0.1667, 0.6667, 0.2228], ["C", 0.3333, 0.0, 0.2228], ["C", 0.1667, 0.1667, 0.2228], ["C", 0.3333, 0.5, 0.2228], ["C", 0.5, 0.8333, 0.2228], ["C", 0.5, 0.3333, 0.2228], ["C", 0.6667, 0.6667, 0.2228], ["C", 0.8333, 0.0, 0.2228], ["C", 0.6667, 0.1667, 0.2228], ["C", 0.8333, 0.5, 0.2228], ["C", 0.0, 0.8333, 0.2228], ["C", 0.0, 0.3333, 0.2228], ["H", 0.1667, 0.6667, 0.2451], ["H", 0.3333, 0.0, 0.2451], ["H", 0.1667, 0.1667, 0.2451], ["H", 0.3333, 0.5, 0.2451], ["H", 0.5, 0.8333, 0.2451], ["H", 0.5, 0.3333, 0.2451], ["H", 0.6667, 0.6667, 0.2451], ["H", 0.8333, 0.0, 0.2451], ["H", 0.6667, 0.1667, 0.2451], ["H", 0.8333, 0.5, 0.2451], ["H", 0.0, 0.8333, 0.2451], ["H", 0.0, 0.3333, 0.2451], ["O", 0.4963, 0.2637, 0.6518], ["O", 0.4009, 0.3234, 0.9191], ["O", 0.3376, 0.6724, 0.6062], ["Tb", 0.615, 0.9575, 0.8093], ["Tb", 0.457, 0.1556, 0.9394], ["O", 0.9128, 0.2096, 0.7151], ["O", 0.2465, 0.9917, 0.7513], ["O", 0.887, 0.5827, 0.9143], ["O", 0.6472, 0.3022, 0.9121], ["O", 0.0175, 0.8386, 0.7067], ["O", 0.649, 0.9443, 0.9152], ["O", 0.7812, 0.6479, 0.7785], ["O", 0.4357, 0.6534, 0.9091], ["Tb", 0.9054, 0.1008, 0.7601], ["O", 0.2271, 0.9498, 0.6578], ["O", 0.1511, 0.3275, 0.9653], ["O", 0.146, 0.2122, 0.7673], ["O", 0.6008, 0.5307, 0.7281], ["Tb", 0.6532, 0.7743, 0.8839], ["Tb", 0.0319, 0.8717, 0.6329], ["O", 0.3098, 0.2496, 0.7077], ["Tb", 0.9965, 0.7948, 0.7531], ["Tb", 0.1633, 0.5049, 0.6356], ["O", 0.826, 0.1769, 0.6058], ["O", 0.8442, 0.8458, 0.9128], ["Tb", 0.3248, 0.4649, 0.9377], ["O", 0.5881, 0.7546, 0.7974], ["O", 0.701, 0.0645, 0.6617], ["Tb", 0.8568, 0.3633, 0.9358], ["Tb", 0.7116, 0.516, 0.6325], ["Tb", 0.6503, 0.5019, 0.9328], ["Tb", 0.4942, 0.0842, 0.7556], ["Tb", 0.9857, 0.7953, 0.9384], ["Tb", 0.5144, 0.6648, 0.6398], ["O", 0.9241, 0.5644, 0.7352], ["O", 0.3649, 0.2212, 0.8357], ["O", 0.8051, 0.734, 0.8527], ["O", 0.638, 0.9442, 0.8555], ["O", 0.0084, 0.5037, 0.6063], ["O", 0.6241, 0.5766, 0.6678], ["O", 0.7089, 0.2697, 0.781], ["Tb", 0.2387, 0.9983, 0.7032], ["O", 0.8145, 0.6572, 0.9662], ["O", 0.4946, 0.9971, 0.9655], ["Tb", 0.7817, 0.7578, 0.6971], ["O", 0.5185, 0.0244, 0.6048], ["O", 0.4496, 0.0355, 0.8007], ["O", 0.8792, 0.2229, 0.906], ["Tb", 0.8519, 0.0318, 0.6349], ["O", 0.1674, 0.8259, 0.6038], ["Tb", 0.3494, 0.3723, 0.7481], ["Tb", 0.2335, 0.0945, 0.7935], ["O", 0.5097, 0.5015, 0.6076], ["O", 0.6132, 0.5315, 0.8874], ["O", 0.4116, 0.9341, 0.7111], ["Tb", 0.2964, 0.2608, 0.634], ["O", 0.3139, 0.1629, 0.9681], ["Tb", 0.346, 0.8826, 0.6315], ["O", 0.1779, 0.3448, 0.6058], ["O", 0.6781, 0.351, 0.6026], ["O", 0.1119, 0.488, 0.6847], ["Tb", 0.5652, 0.2602, 0.8137], ["O", 0.8277, 0.1714, 0.9653], ["O", 0.6613, 0.3373, 0.9655], ["O", 0.316, 0.4466, 0.6585], ["O", 0.595, 0.8021, 0.7039], ["O", 0.842, 0.883, 0.7425], ["O", 0.6362, 0.982, 0.7545], ["Tb", 0.8203, 0.8101, 0.8106], ["O", 0.1725, 0.8368, 0.9643], ["O", 0.0742, 0.1492, 0.657], ["O", 0.3437, 0.6632, 0.9647], ["Tb", 0.8674, 0.0476, 0.9319], ["O", 0.4643, 0.2915, 0.7736], ["Tb", 0.6595, 0.0341, 0.7062], ["Tb", 0.6638, 0.2069, 0.6353], ["O", 0.8404, 0.028, 0.8016], ["O", 0.0019, 0.5068, 0.9662], ["Tb", 0.4271, 0.8315, 0.93], ["Tb", 0.348, 0.6997, 0.7033], ["Tb", 0.6025, 0.7374, 0.753], ["O", 0.3234, 0.1407, 0.6026], ["O", 0.6684, 0.3229, 0.8555], ["Tb", 0.4646, 0.2977, 0.8769], ["O", 0.0028, 0.0092, 0.6042], ["O", 0.7846, 0.4149, 0.6649], ["O", 0.5048, 0.5097, 0.966], ["O", 0.6429, 0.259, 0.7191], ["Tb", 0.1325, 0.2908, 0.6908], ["Tb", 0.7159, 0.4479, 0.7567], ["Tb", 0.5485, 0.3712, 0.6918], ["O", 0.666, 0.8371, 0.6077], ["Tb", 0.8972, 0.4119, 0.7031], ["O", 0.0412, 0.8952, 0.7959], ["Tb", 0.8075, 0.5551, 0.8711], ["Tb", 0.6584, 0.1117, 0.8851], ["O", 0.4284, 0.0126, 0.9044], ["O", 0.8586, 0.6858, 0.6052], ["O", 0.8404, 0.841, 0.6555], ["O", 0.9796, 0.9803, 0.9647], ["O", 0.3634, 0.581, 0.7392], ["O", 0.3611, 0.7265, 0.6579]]}, "structure_after_r2scan": {"lattice_angstrom": [[9.228, 5.328, 0.0], [-9.228, 5.328, 0.0], [0.0, 0.0, 48.033]], "sites_fractional": [["Si", 0.0018, 0.5017, 0.5725], ["Si", 0.1703, 0.8361, 0.5702], ["Si", 0.0061, 0.004, 0.5703], ["Si", 0.1684, 0.3348, 0.5706], ["Si", 0.3351, 0.6678, 0.5714], ["Si", 0.3416, 0.1679, 0.5693], ["Si", 0.5053, 0.5018, 0.5714], ["Si", 0.6674, 0.8333, 0.5713], ["Si", 0.5015, 0.0008, 0.5697], ["Si", 0.6694, 0.3365, 0.569], ["Si", 0.8409, 0.6716, 0.5696], ["Si", 0.8335, 0.1695, 0.572], ["C", 0.1686, 0.6675, 0.5583], ["C", 0.3358, 0.9994, 0.5565], ["C", 0.1716, 0.1697, 0.5575], ["C", 0.3371, 0.502, 0.5585], ["C", 0.5018, 0.8333, 0.5578], ["C", 0.504, 0.3375, 0.5567], ["C", 0.6705, 0.6689, 0.558], ["C", 0.8354, 0.0019, 0.5588], ["C", 0.6686, 0.1682, 0.5574], ["C", 0.8376, 0.503, 0.5575], ["C", 0.0049, 0.8376, 0.5571], ["C", 0.0008, 0.3345, 0.5584], ["Si", 0.1669, 0.6665, 0.5187], ["Si", 0.3335, 0.9994, 0.5178], ["Si", 0.1673, 0.1671, 0.5182], ["Si", 0.3341, 0.5004, 0.5186], ["Si", 0.4999, 0.8329, 0.5184], ["Si", 0.5006, 0.3345, 0.5179], ["Si", 0.667, 0.6668, 0.5184], ["Si", 0.8336, 0.0004, 0.5187], ["Si", 0.6671, 0.1668, 0.5181], ["Si", 0.8345, 0.5005, 0.5182], ["Si", 0.0009, 0.8341, 0.518], ["Si", 0.9997, 0.3334, 0.5187], ["C", 0.1667, 0.5, 0.5051], ["C", 0.3333, 0.8333, 0.5051], ["C", 0.1667, 1.0, 0.5051], ["C", 0.3333, 0.3333, 0.5051], ["C", 0.5, 0.6667, 0.5051], ["C", 0.5, 0.1667, 0.5051], ["C", 0.6667, 0.5, 0.5051], ["C", 0.8333, 0.8333, 0.5051], ["C", 0.6667, 1.0, 0.5051], ["C", 0.8333, 0.3333, 0.5051], ["C", 0.0, 0.6667, 0.5051], ["C", 0.0, 0.1667, 0.5051], ["Si", 0.1667, 0.5, 0.4657], ["Si", 0.3333, 0.8333, 0.4657], ["Si", 0.1667, 1.0, 0.4657], ["Si", 0.3333, 0.3333, 0.4657], ["Si", 0.5, 0.6667, 0.4657], ["Si", 0.5, 0.1667, 0.4657], ["Si", 0.6667, 0.5, 0.4657], ["Si", 0.8333, 0.8333, 0.4657], ["Si", 0.6667, 1.0, 0.4657], ["Si", 0.8333, 0.3333, 0.4657], ["Si", 0.0, 0.6667, 0.4657], ["Si", 0.0, 0.1667, 0.4657], ["C", 0.1667, 0.6667, 0.4526], ["C", 0.3333, 0.0, 0.4526], ["C", 0.1667, 0.1667, 0.4526], ["C", 0.3333, 0.5, 0.4526], ["C", 0.5, 0.8333, 0.4526], ["C", 0.5, 0.3333, 0.4526], ["C", 0.6667, 0.6667, 0.4526], ["C", 0.8333, 0.0, 0.4526], ["C", 0.6667, 0.1667, 0.4526], ["C", 0.8333, 0.5, 0.4526], ["C", 0.0, 0.8333, 0.4526], ["C", 0.0, 0.3333, 0.4526], ["Si", 0.1667, 0.6667, 0.4133], ["Si", 0.3333, 0.0, 0.4133], ["Si", 0.1667, 0.1667, 0.4133], ["Si", 0.3333, 0.5, 0.4133], ["Si", 0.5, 0.8333, 0.4133], ["Si", 0.5, 0.3333, 0.4133], ["Si", 0.6667, 0.6667, 0.4133], ["Si", 0.8333, 0.0, 0.4133], ["Si", 0.6667, 0.1667, 0.4133], ["Si", 0.8333, 0.5, 0.4133], ["Si", 0.0, 0.8333, 0.4133], ["Si", 0.0, 0.3333, 0.4133], ["C", 1.0, 0.5, 0.4003], ["C", 0.1667, 0.8333, 0.4003], ["C", 0.0, 0.0, 0.4003], ["C", 0.1667, 0.3333, 0.4003], ["C", 0.3333, 0.6667, 0.4003], ["C", 0.3333, 0.1667, 0.4003], ["C", 0.5, 0.5, 0.4003], ["C", 0.6667, 0.8333, 0.4003], ["C", 0.5, 1.0, 0.4003], ["C", 0.6667, 0.3333, 0.4003], ["C", 0.8333, 0.6667, 0.4003], ["C", 0.8333, 0.1667, 0.4003], ["Si", 1.0, 0.5, 0.3609], ["Si", 0.1667, 0.8333, 0.3609], ["Si", 0.0, 0.0, 0.3609], ["Si", 0.1667, 0.3333, 0.3609], ["Si", 0.3333, 0.6667, 0.3609], ["Si", 0.3333, 0.1667, 0.3609], ["Si", 0.5, 0.5, 0.3609], ["Si", 0.6667, 0.8333, 0.3609], ["Si", 0.5, 1.0, 0.3609], ["Si", 0.6667, 0.3333, 0.3609], ["Si", 0.8333, 0.6667, 0.3609], ["Si", 0.8333, 0.1667, 0.3609], ["C", 0.1667, 0.6667, 0.3477], ["C", 0.3333, 0.0, 0.3477], ["C", 0.1667, 0.1667, 0.3477], ["C", 0.3333, 0.5, 0.3477], ["C", 0.5, 0.8333, 0.3477], ["C", 0.5, 0.3333, 0.3477], ["C", 0.6667, 0.6667, 0.3477], ["C", 0.8333, 0.0, 0.3477], ["C", 0.6667, 0.1667, 0.3477], ["C", 0.8333, 0.5, 0.3477], ["C", 0.0, 0.8333, 0.3477], ["C", 0.0, 0.3333, 0.3477], ["H", 0.1667, 0.6667, 0.3254], ["H", 0.3333, 0.0, 0.3254], ["H", 0.1667, 0.1667, 0.3254], ["H", 0.3333, 0.5, 0.3254], ["H", 0.5, 0.8333, 0.3254], ["H", 0.5, 0.3333, 0.3254], ["H", 0.6667, 0.6667, 0.3254], ["H", 0.8333, 0.0, 0.3254], ["H", 0.6667, 0.1667, 0.3254], ["H", 0.8333, 0.5, 0.3254], ["H", 0.0, 0.8333, 0.3254], ["H", 0.0, 0.3333, 0.3254], ["Si", 0.9998, 0.502, 0.9992], ["Si", 0.17, 0.8336, 0.9979], ["Si", 0.9977, 0.9943, 0.9985], ["Si", 0.1564, 0.3265, 0.9988], ["Si", 0.3292, 0.6599, 0.9985], ["Si", 0.3255, 0.165, 0.0008], ["Si", 0.4946, 0.4964, 0.0001], ["Si", 0.664, 0.8318, 0.0075], ["Si", 0.4976, 0.9996, 0.9995], ["Si", 0.6628, 0.3327, 1.0], ["Si", 0.8295, 0.6624, 0.0001], ["Si", 0.8295, 0.1686, 0.9992], ["C", 0.1678, 0.6671, 0.0123], ["C", 0.3321, 0.9993, 0.013], ["C", 0.1581, 0.1623, 0.0132], ["C", 0.3279, 0.4947, 0.0125], ["C", 0.4959, 0.8306, 0.0125], ["C", 0.4972, 0.3327, 0.0133], ["C", 0.6634, 0.6642, 0.0133], ["C", 0.8321, 0.0002, 0.0122], ["C", 0.6633, 0.1656, 0.0127], ["C", 0.8303, 0.4981, 0.013], ["C", 0.9988, 0.8295, 0.012], ["C", 0.9953, 0.3326, 0.0129], ["Si", 0.1668, 0.6665, 0.0517], ["Si", 0.333, 0.9998, 0.052], ["Si", 0.1648, 0.1656, 0.0521], ["Si", 0.3313, 0.4981, 0.0519], ["Si", 0.4983, 0.8327, 0.0529], ["Si", 0.4993, 0.333, 0.0523], ["Si", 0.6661, 0.6655, 0.0533], ["Si", 0.8342, 0.0011, 0.0528], ["Si", 0.6661, 0.1672, 0.0521], ["Si", 0.8333, 0.4996, 0.0522], ["Si", 0.0009, 0.8327, 0.0517], ["Si", 0.9992, 0.3335, 0.052], ["C", 0.1667, 0.5, 0.0654], ["C", 0.3333, 0.8333, 0.0654], ["C", 0.1667, 1.0, 0.0654], ["C", 0.3333, 0.3333, 0.0654], ["C", 0.5, 0.6667, 0.0654], ["C", 0.5, 0.1667, 0.0654], ["C", 0.6667, 0.5, 0.0654], ["C", 0.8333, 0.8333, 0.0654], ["C", 0.6667, 1.0, 0.0654], ["C", 0.8333, 0.3333, 0.0654], ["C", 0.0, 0.6667, 0.0654], ["C", 0.0, 0.1667, 0.0654], ["Si", 0.1667, 0.5, 0.1048], ["Si", 0.3333, 0.8333, 0.1048], ["Si", 0.1667, 1.0, 0.1048], ["Si", 0.3333, 0.3333, 0.1048], ["Si", 0.5, 0.6667, 0.1048], ["Si", 0.5, 0.1667, 0.1048], ["Si", 0.6667, 0.5, 0.1048], ["Si", 0.8333, 0.8333, 0.1048], ["Si", 0.6667, 1.0, 0.1048], ["Si", 0.8333, 0.3333, 0.1048], ["Si", 0.0, 0.6667, 0.1048], ["Si", 0.0, 0.1667, 0.1048], ["C", 0.1667, 0.6667, 0.118], ["C", 0.3333, 0.0, 0.118], ["C", 0.1667, 0.1667, 0.118], ["C", 0.3333, 0.5, 0.118], ["C", 0.5, 0.8333, 0.118], ["C", 0.5, 0.3333, 0.118], ["C", 0.6667, 0.6667, 0.118], ["C", 0.8333, 0.0, 0.118], ["C", 0.6667, 0.1667, 0.118], ["C", 0.8333, 0.5, 0.118], ["C", 0.0, 0.8333, 0.118], ["C", 0.0, 0.3333, 0.118], ["Si", 0.1667, 0.6667, 0.1573], ["Si", 0.3333, 0.0, 0.1573], ["Si", 0.1667, 0.1667, 0.1573], ["Si", 0.3333, 0.5, 0.1573], ["Si", 0.5, 0.8333, 0.1573], ["Si", 0.5, 0.3333, 0.1573], ["Si", 0.6667, 0.6667, 0.1573], ["Si", 0.8333, 0.0, 0.1573], ["Si", 0.6667, 0.1667, 0.1573], ["Si", 0.8333, 0.5, 0.1573], ["Si", 0.0, 0.8333, 0.1573], ["Si", 0.0, 0.3333, 0.1573], ["C", 1.0, 0.5, 0.1703], ["C", 0.1667, 0.8333, 0.1703], ["C", 0.0, 0.0, 0.1703], ["C", 0.1667, 0.3333, 0.1703], ["C", 0.3333, 0.6667, 0.1703], ["C", 0.3333, 0.1667, 0.1703], ["C", 0.5, 0.5, 0.1703], ["C", 0.6667, 0.8333, 0.1703], ["C", 0.5, 1.0, 0.1703], ["C", 0.6667, 0.3333, 0.1703], ["C", 0.8333, 0.6667, 0.1703], ["C", 0.8333, 0.1667, 0.1703], ["Si", 1.0, 0.5, 0.2097], ["Si", 0.1667, 0.8333, 0.2097], ["Si", 0.0, 0.0, 0.2097], ["Si", 0.1667, 0.3333, 0.2097], ["Si", 0.3333, 0.6667, 0.2097], ["Si", 0.3333, 0.1667, 0.2097], ["Si", 0.5, 0.5, 0.2097], ["Si", 0.6667, 0.8333, 0.2097], ["Si", 0.5, 1.0, 0.2097], ["Si", 0.6667, 0.3333, 0.2097], ["Si", 0.8333, 0.6667, 0.2097], ["Si", 0.8333, 0.1667, 0.2097], ["C", 0.1667, 0.6667, 0.2228], ["C", 0.3333, 0.0, 0.2228], ["C", 0.1667, 0.1667, 0.2228], ["C", 0.3333, 0.5, 0.2228], ["C", 0.5, 0.8333, 0.2228], ["C", 0.5, 0.3333, 0.2228], ["C", 0.6667, 0.6667, 0.2228], ["C", 0.8333, 0.0, 0.2228], ["C", 0.6667, 0.1667, 0.2228], ["C", 0.8333, 0.5, 0.2228], ["C", 0.0, 0.8333, 0.2228], ["C", 0.0, 0.3333, 0.2228], ["H", 0.1667, 0.6667, 0.2451], ["H", 0.3333, 0.0, 0.2451], ["H", 0.1667, 0.1667, 0.2451], ["H", 0.3333, 0.5, 0.2451], ["H", 0.5, 0.8333, 0.2451], ["H", 0.5, 0.3333, 0.2451], ["H", 0.6667, 0.6667, 0.2451], ["H", 0.8333, 0.0, 0.2451], ["H", 0.6667, 0.1667, 0.2451], ["H", 0.8333, 0.5, 0.2451], ["H", 0.0, 0.8333, 0.2451], ["H", 0.0, 0.3333, 0.2451], ["O", 0.4184, 0.1264, 0.659], ["O", 0.3967, 0.3138, 0.9186], ["O", 0.335, 0.6668, 0.6062], ["Tb", 0.5904, 0.9243, 0.8101], ["Tb", 0.4538, 0.1469, 0.94], ["O", 0.8762, 0.1627, 0.713], ["O", 0.2212, 0.9517, 0.7503], ["O", 0.8817, 0.5732, 0.9138], ["O", 0.6441, 0.2921, 0.9116], ["O", 0.9826, 0.822, 0.7072], ["O", 0.6482, 0.9368, 0.9155], ["O", 0.7758, 0.5907, 0.7828], ["O", 0.4355, 0.6453, 0.9091], ["Tb", 0.8779, 0.0557, 0.7592], ["O", 0.1607, 0.8268, 0.6623], ["O", 0.1432, 0.3221, 0.9652], ["O", 0.1206, 0.1739, 0.766], ["O", 0.5741, 0.4916, 0.7269], ["Tb", 0.6515, 0.764, 0.8841], ["Tb", 0.0093, 0.8431, 0.6354], ["O", 0.2782, 0.2088, 0.7081], ["Tb", 0.9752, 0.7599, 0.7526], ["Tb", 0.1566, 0.4893, 0.6355], ["O", 0.8203, 0.1645, 0.6066], ["O", 0.8462, 0.8414, 0.9122], ["Tb", 0.3218, 0.4554, 0.9383], ["O", 0.5594, 0.7175, 0.7974], ["O", 0.6615, 0.0156, 0.6585], ["Tb", 0.8541, 0.3559, 0.9363], ["Tb", 0.7113, 0.5141, 0.6315], ["Tb", 0.6465, 0.494, 0.9326], ["Tb", 0.4695, 0.047, 0.7549], ["Tb", 0.9837, 0.7856, 0.9387], ["Tb", 0.5223, 0.661, 0.6387], ["O", 0.891, 0.5318, 0.7305], ["O", 0.3533, 0.2, 0.8349], ["O", 0.7936, 0.7164, 0.852], ["O", 0.6256, 0.9265, 0.8557], ["O", 0.0043, 0.5014, 0.6065], ["O", 0.579, 0.5193, 0.6664], ["O", 0.6813, 0.2242, 0.7785], ["Tb", 0.2139, 0.9614, 0.7009], ["O", 0.8098, 0.6525, 0.9661], ["O", 0.4968, 0.9926, 0.9655], ["Tb", 0.7411, 0.7007, 0.6982], ["O", 0.5011, 0.0004, 0.6038], ["O", 0.4245, 0.0055, 0.8008], ["O", 0.8781, 0.2167, 0.9055], ["Tb", 0.8267, 0.0001, 0.6334], ["O", 0.1707, 0.8415, 0.6046], ["Tb", 0.3247, 0.3358, 0.7471], ["Tb", 0.2154, 0.0621, 0.7933], ["O", 0.5194, 0.5071, 0.6062], ["O", 0.6078, 0.5164, 0.8866], ["O", 0.3807, 0.8894, 0.711], ["Tb", 0.2355, 0.2057, 0.6308], ["O", 0.3142, 0.1681, 0.9679], ["Tb", 0.336, 0.8641, 0.6347], ["O", 0.1685, 0.3338, 0.6049], ["O", 0.6715, 0.3418, 0.6031], ["O", 0.0818, 0.4476, 0.6837], ["Tb", 0.5507, 0.2351, 0.8129], ["O", 0.8244, 0.1665, 0.9652], ["O", 0.6584, 0.3318, 0.9653], ["O", 0.2633, 0.3768, 0.6586], ["O", 0.568, 0.7618, 0.7029], ["O", 0.8021, 0.8255, 0.7461], ["O", 0.6058, 0.9385, 0.7531], ["Tb", 0.7927, 0.7694, 0.8088], ["O", 0.1775, 0.8397, 0.9639], ["O", 0.0412, 0.0694, 0.659], ["O", 0.343, 0.6582, 0.9647], ["Tb", 0.8693, 0.0436, 0.9321], ["O", 0.4415, 0.2565, 0.7725], ["Tb", 0.6256, 0.9941, 0.7039], ["Tb", 0.6287, 0.1749, 0.634], ["O", 0.8117, 0.9923, 0.8008], ["O", 0.9994, 0.5103, 0.9658], ["Tb", 0.4244, 0.8239, 0.9301], ["Tb", 0.3074, 0.6568, 0.7021], ["Tb", 0.5596, 0.706, 0.7521], ["O", 0.3598, 0.1672, 0.6024], ["O", 0.6581, 0.3038, 0.8547], ["Tb", 0.4567, 0.2804, 0.8767], ["O", 0.0157, 0.0111, 0.6051], ["O", 0.7348, 0.37, 0.6642], ["O", 0.5033, 0.5054, 0.966], ["O", 0.6137, 0.2149, 0.7176], ["Tb", 0.1003, 0.2401, 0.6903], ["Tb", 0.6913, 0.4098, 0.7553], ["Tb", 0.51, 0.3146, 0.6889], ["O", 0.6629, 0.8291, 0.6058], ["Tb", 0.863, 0.368, 0.701], ["O", 0.0153, 0.8689, 0.794], ["Tb", 0.8019, 0.5383, 0.8704], ["Tb", 0.6558, 0.1032, 0.8852], ["O", 0.4249, 0.0052, 0.9037], ["O", 0.8582, 0.6831, 0.6038], ["O", 0.7825, 0.774, 0.6524], ["O", 0.9782, 0.9743, 0.9647], ["O", 0.3296, 0.5422, 0.7381], ["O", 0.3479, 0.6871, 0.6578]]}, "definitions": "The barrier for holes is the channel's valence edge less the insulator's, and that for electrons is the insulator's conduction edge less the channel's. By our own rule, the glass's valence edge passes over one filled level for every 20 anions, which in oxides usually puts it 0.2 to 0.7 eV under the highest, and with nitrogen can put it further. Its conduction edge passes over up to as many empty levels that are spread over fewer than ten atoms.", "notes_on_the_results": {"caveats": ["Half or more of this design's stacks partly crystallised, so its mean barriers aren't those of a wholly amorphous insulator."]}, "run_times": ["r²SCAN and HSE06 on the channel's crystal in our DFT code (8 atoms): 8 s on 16 vCPUs (Intel Xeon).", "melt, quench and vibrations of the glass with PET-MAD, 6 runs (95 atoms): 2,027 to 2,539 s each on 4 vCPUs (AMD EPYC).", "r²SCAN relaxation of the glass in our DFT code, 6 runs (95 atoms): 109 to 561 s each on 16 vCPUs (AMD EPYC, Intel Xeon).", "levels of the glass in our DFT code, once with HSE06 and twice with dielectric-dependent PBE0, 6 runs (95 atoms): 208 to 405 s each on 16 vCPUs (AMD EPYC).", "melt and quench of the insulator on the channel with PET-MAD, 10 runs (270 atoms): 824 to 5,492 s each on 16 vCPUs (AMD EPYC, Intel Xeon).", "r²SCAN relaxation of the stack in our DFT code, 10 runs (366 atoms): 248 to 428 s each on 16 vCPUs (AMD EPYC, Intel Xeon)."]}